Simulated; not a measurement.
{"step": "IrCl2* → IrCl* + Cl*", "face": "IrAl(110)", "about": "Part of a network of reactions for the thermal atomic layer deposition of IrAl on itself. The slab was cut from the crystal at rev-vdW-DF2's lattice (a = 3.006 Å), and is 6.5 Å thick, with its lowest 50% of atoms held and Al and Ir outermost. In rev-vdW-DF2 it had the lowest surface energy, by only 1 to 3%, of 8 endings of 5 low-index faces that aren't polar, each in its smallest cell, at chemical potentials midway between those of the film's equilibria with its two neighbouring solids. In rev-vdW-DF2's tests of this slab with Cl, CO and an adatom, a finer k-mesh than the energies' moved an energy of adsorption by up to 0.04 eV (2.2%), a wider cell (where the site was the same) by 0.02 eV (1.0%), and more held layers by 0.08 eV (4.1%), where the percentages are of those energies' mean size.", "method": "Plane-wave PAW DFT in our DFT code. rev-vdW-DF2 made the structures and vibrations, from starts that learned potentials proposed, and r²SCAN+rVV10, optB88-vdW and RPBE are single points on those structures. optB88-vdW is close kin to rev-vdW-DF2, so their agreement shows little, and RPBE has no dispersion, so it binds large fragments too weakly. A star marks what is adsorbed. Each fragment is alone in its cell on a clean face, where a film that grows is crowded and rough. Energies are electronic, with no zero-point energy unless they say so. The slab is Al32Ir32, with its lowest 32 atoms held, in a cell of 1.02 nm² by 22.5 Å, with a dipole correction. Its k-mesh is 2×2 shifted for structures and 3×3 for energies, which are extrapolated from a Gaussian smearing of 0.2 eV. Each energy had a search for lower electronic states. rev-vdW-DF2's also tested for a magnet, and the other methods have spin only where it found one. Wavenumbers are with the slab held still, so by the reduced mass the stretch of a bond to one of its atoms is too low, by up to about half where that atom is much the lighter. Reactants and products are each at their lowest found, and apart, from runs that aren't among those timed here. Atoms count as bonded within 1.22 times the sum of their covalent radii plus 0.1 Å, and hollows of different stacking aren't told apart.", "search": "The learned potential PET-MAD began 18 scans and 40 guesses with the bonds half made, and refined the lowest, which it also tried at 24 other places. Another learned potential climbed from 32 copies of the lowest tops. DFT tried 3 of the lowest paths, and a lower one may exist. Moves between sites and conformers are taken to be faster than the step. One calculator jumped between all these structures, which is the likely cause of any warning on its trajectory's energy.", "known_errors": ["Against 15 barriers of small molecules on Ru, Rh, Ir and NiAl, derived from measurements (three are those of functionals that match molecular beams, one of them RPBE), the mean absolute error was 0.41 eV (46% of the mean size) in rev-vdW-DF2, 0.50 (55%) in r²SCAN+rVV10, 0.35 (39%) in optB88-vdW and 0.16 (18%) in RPBE. On average rev-vdW-DF2 put the 7 from the gas 0.56 eV (77%) too low, the 5 splittings on the surface 0.29 eV (31%) too low and the 3 recombinations 0.28 eV (22%) too high. In rev-vdW-DF2, 29 differences between them of over 0.2 eV (0.87 on average) were 58% off, and 86% had the right sign. So rev-vdW-DF2 missed our pass mark (0.2 eV and 25%, with differences under 50% off and 85% right in sign). RPBE met it. Trends between faces are barely tested. No measured case had a halogen, a precursor or a large ligand, or was on Mo or a silicide.", "In all 26 whole reactions that were checked against tabulated enthalpies (of metal halides, carbonyls and RuO₄), all four methods put the way from the gaseous precursor to the film too far uphill, by a mean 1.6 to 1.9 eV a molecule (47% to 57% of the mean size). Their spread doesn't show this error, and how it's shared among the steps is unknown.", "A random 162 steps were searched again on PET-MAD alone, about three times as hard and from another seed. In rev-vdW-DF2 its top was over 0.1 eV lower (about 14% of a typical barrier) in 24, and that much higher in 11. Only 10 of the lower ones were converged saddles that lead to the products, and those were at most 0.5 eV lower.", "As a test of the program alone, VASP made r²SCAN+rVV10 single points on the same structures for 1099 steps of smaller fragments without spin. Its barriers differed from our DFT code's by a mean 0.004 eV (0.6% of their mean size), and by at most 0.03."], "outcome": "On the lowest proposed path DFT couldn't converge this step's saddle, so the barrier is only an estimate, which may be too high or too low. The top is no stationary point: DFT relaxed it with its reacting coordinates held where PET-MAD's path was highest, and with springs on any other bond within the adsorbate that was about to part. ", "reaction_energy_eV": {"rev-vdW-DF2": 0.02, "r²SCAN+rVV10": 0.11, "optB88-vdW": -0.04, "RPBE": -0.18, "range": "0.29 eV, of values near zero (0.15 eV without RPBE)", "signs": "differ"}, "in_rev-vdW-DF2": {"apart": {"IrCl2*": "Ir to 2 Al and 2 Ir; Cl to 1 Ir (×2)", "IrCl*": "Ir to 2 Al and 2 Ir", "Cl*": "Cl to 2 Al and 1 Ir"}, "at_the_top": {"bonds_to_the_slab_Å": {"Ir1–Al(s)": [2.38, 2.38], "Ir1–Ir(s)": [2.56, 2.79], "Cl2–Ir(s)": [2.43]}, "own_bonds_Å": {"Ir1–Cl2": 2.63, "Ir1–Cl3": 2.24}, "bader_charge_e": -1.47, "bader_charges_e": {"Ir1": -0.67, "Cl2": -0.42, "Cl3": -0.38}, "work_function_eV": {"clean": 5.22, "with_it": 5.88}, "d_band_centre_of_the_bonded_atoms_when_clean_eV": -1.69, "largest_move_of_a_slab_atom_Å": 0.3, "wavenumbers_cm-1": "48 49 71 86 99 135 144 250 362", "structure_Å": "Ir1 0.00 0.00 1.54; Cl2 -2.07 1.47 2.24; Cl3 0.66 -0.46 3.63; Al(s) 0.90 1.57 0.00; Al(s) -1.18 -1.37 0.00; Ir(s) -1.80 1.27 -0.16; Ir(s) 1.55 -1.10 -0.18"}}, "run_times": ["a search for a fragment's poses with the learned potential PET-MAD (67 atoms): 189 s on 16 vCPUs (AMD EPYC).", "a search for a step's saddles with the learned potential PET-MAD (67 atoms): 271 s on 16 vCPUs (AMD EPYC).", "rev-vdW-DF2 search for a saddle and its ends in our DFT code, with the learned potential PET-MAD choosing the steps (67 atoms): 5,587 s on 16 vCPUs (Intel Xeon).", "rev-vdW-DF2 relaxation of a slab in our DFT code (64 atoms): 18 s on 16 vCPUs (AMD EPYC).", "rev-vdW-DF2 single point on a slab in our DFT code, with a search for lower electronic states, 3 runs (64 to 67 atoms): 18 to 173 s each on 16 vCPUs (AMD EPYC).", "r²SCAN+rVV10 single point on a slab in our DFT code, with a search for lower electronic states, 2 runs (64 to 67 atoms): 67 to 84 s each on 16 vCPUs (AMD EPYC).", "optB88-vdW single point on a slab in our DFT code, with a search for lower electronic states, 2 runs (64 to 67 atoms): 24 to 80 s each on 16 vCPUs (AMD EPYC, Intel Xeon).", "RPBE single point on a slab in our DFT code, with a search for lower electronic states, 2 runs (64 to 67 atoms): 18 to 22 s each on 16 vCPUs (AMD EPYC).", "searches for saddles and their ends with a learned potential, and not DFT (67 atoms): 13 s on one shared H100.", "rev-vdW-DF2 force constants of an adsorbate by finite differences in our DFT code (67 atoms): 163 s on 16 vCPUs (AMD EPYC)."]}